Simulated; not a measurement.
{"material": "amorphous SiO₂/largely crystalline HfO₂ with an oxide layer of 50% Hg and 50% Mo", "family": "dipole layers between amorphous silica and largely crystalline hafnia", "design": {"dopant": "Mo", "codopant": "Hg", "share": 50}, "added_cations_1e14_per_cm2": {"Hg": 3.63, "Mo": 3.63}, "method": "Learned potentials made this structure. NEP89 quenched the two films, and PET-MAD relaxed them, and then, with every mass set to 25 u, melted the middle of the stack at 5000 K, held it at 3200 K for 4.5 ps, cooled it to 1400 K in 9 ps and then to 100 K, and relaxed it. r²SCAN at 500 eV (PAW, Γ point, dipole correction) then relaxed it for up to 12 steps, towards 0.12 eV/Å. Atoms tagged 0 stayed where the potentials put them, and those tagged 2 moved as one body. The undoped stacks' and crystalline oxides' values were calculated beforehand in the DFT code, with the same PAW files. A threshold shift is the vacuum step of a blank, which is the same stack with a layer of HfO₂, less this stack's.", "check_against_measurements": "This method missed its check: for six elements, differences between mean shifts were 0.32 V off, where 0.25 was allowed and predicting no change gives 0.44. That supports a large change's direction, and not its size. The other quantities are unchecked. No measured shift was compared for Hg. No measured shift was compared for Mo.", "limits": "There is no silicon channel, gate metal or fixed charge, and the layer was put at the interface by hand. The potentials have no explicit long-range electrostatics. PET-MAD's energies favour large dipoles more than r²SCAN's do, so it probably exaggerates differences between layers. The slab's free faces can set its gap. The melt's height is fixed by an assumed volume for each oxide, which the added thickness mostly repeats.", "note": "This is one small glass. Its step scatters from glass to glass by 0.6 to 1.2 V, depending on the layer, so only the mean of many is a prediction. A state's shares are as the DFT code divides it among the atoms, and another division would give other shares.", "zero_of_the_shifts": "The blank only adds HfO₂ to HfO₂, which should shift nothing, yet its vacuum step lies 0.26 ± 0.05 V from that of the stack with no layer, for an unknown cause. So the zero of these shifts is unsure by about that much, and those from the blank were mostly more negative than the measured ones.", "threshold_shift_of_all_cells_V": {"mean": -0.669, "standard_error": 0.073, "cells": 98, "mean_from_the_stack_with_no_layer": -0.416}, "r2SCAN": {"vacuum_step_hafnia_less_silica_eV": -1.539, "slab_gap_eV": 2.232, "highest_filled_state_shares": {"O": 0.85, "Si": 0.0, "Hf": 0.01, "Mo": 0.0, "Hg": 0.14}, "lowest_empty_state_shares": {"O": 0.39, "Si": 0.0, "Hf": 0.04, "Mo": 0.57, "Hg": 0.0}, "threshold_shift_V": 0.151, "largest_force_left_eV_per_angstrom": 0.982, "dopants": {"Hg": {"effective_coordination_number": 2.03, "oxygen_bond_angstrom": 2.014, "share_of_its_oxygens_on_Si": 0.43, "share_of_its_oxygens_on_Hf": 0.43}, "Mo": {"effective_coordination_number": 4.25, "oxygen_bond_angstrom": 1.809, "share_of_its_oxygens_on_Si": 0.0, "share_of_its_oxygens_on_Hf": 0.74}}, "Si_O_Si_bridges": 43, "oxygens_on_one_Si": 10, "O_O_bonds": 0}, "structure_from_the_learned_potentials": {"cell_angstrom": [10.5, 10.5, 30.0], "elements": "O O O Si O O Si Si O O O O O O Si O O Si Si O O O Si O O Si Si Si Si O O O Si Si O O O O O O O O O Si O Si O O O O O O Si Si Si O Si O Si O Si O O Si O Si Si O O O O O O O Hf O O O Hf O O O Hf O O O O Hf Hf Hf O Hf Hf Hf O Hf Hf O Hf O Hf Hf O O O Hf Hf O O O O O Hf O O O Hf O O O Hf Hf O Hf O Hf Hf O O O O O O O O O Hf O O O O O O O Mo O O O Hg O O Mo O Hg O O Mo O O O Hg O O Hg O Mo O O", "tags": "001010111011001110000110000011110101011110001100110011000111111100001100212122211211121222112121112111212212211112122212222121111112221122221212111111111111111111111111", "positions_angstrom": [[1.993, 1.491, 8.894], [4.124, 2.274, 7.498], [2.116, 9.515, 12.166], [9.264, 4.665, 5.973], [0.243, 1.927, 10.937], [5.684, 2.677, 5.466], [4.906, 9.764, 9.488], [3.311, 3.275, 11.368], [9.883, 4.974, 17.086], [8.797, 4.752, 7.528], [8.172, 8.879, 10.485], [0.857, 5.766, 9.813], [2.145, 7.383, 7.958], [10.11, 0.345, 8.65], [6.037, 4.506, 10.995], [9.856, 9.012, 12.715], [3.476, 3.432, 9.775], [0.971, 0.713, 7.887], [4.201, 2.12, 5.892], [4.209, 0.537, 5.53], [8.827, 8.846, 5.983], [6.159, 0.092, 10.005], [9.672, 1.669, 9.765], [0.707, 1.694, 6.604], [6.186, 9.282, 5.962], [2.077, 8.446, 6.725], [9.853, 7.606, 6.293], [4.667, 9.713, 6.35], [7.666, 10.169, 9.622], [3.006, 7.428, 10.655], [7.296, 4.554, 11.992], [6.692, 4.252, 9.508], [0.854, 7.152, 8.922], [8.611, 5.333, 12.59], [7.365, 2.613, 7.597], [4.91, 3.542, 11.758], [4.688, 10.034, 7.939], [3.682, 10.298, 10.375], [1.151, 6.838, 12.222], [0.764, 8.352, 10.065], [5.356, 9.573, 15.592], [10.065, 7.369, 7.919], [2.804, 2.816, 5.319], [7.881, 3.848, 8.515], [8.529, 5.112, 14.177], [6.094, 4.153, 18.75], [1.689, 9.894, 7.33], [1.978, 3.761, 7.596], [10.021, 4.803, 11.963], [5.189, 5.833, 10.723], [3.549, 8.567, 6.05], [7.71, 10.076, 7.986], [3.315, 0.141, 11.9], [0.936, 5.404, 11.435], [2.926, 2.761, 8.465], [8.186, 3.61, 5.3], [1.425, 3.113, 6.21], [5.259, 8.214, 9.786], [8.476, 8.48, 12.052], [4.626, 3.422, 19.109], [4.574, 7.283, 10.915], [8.429, 6.871, 12.124], [8.377, 0.923, 10.345], [1.712, 8.113, 11.375], [9.304, 6.249, 5.557], [7.235, 2.443, 5.975], [7.643, 9.903, 6.376], [7.726, 0.898, 5.684], [9.156, 3.12, 9.289], [2.181, 4.371, 11.788], [0.268, 4.088, 5.64], [0.856, 7.983, 5.741], [8.305, 4.871, 24.647], [1.279, 10.21, 19.086], [1.76, 3.118, 24.271], [9.484, 3.113, 19.129], [8.302, 1.372, 24.643], [0.289, 10.119, 22.886], [9.675, 8.368, 23.172], [4.572, 6.524, 19.315], [2.882, 0.137, 16.178], [0.287, 3.12, 22.884], [5.704, 8.49, 13.936], [7.303, 9.061, 13.04], [6.29, 9.952, 19.274], [3.012, 10.126, 22.688], [4.221, 8.473, 20.901], [1.761, 10.119, 24.274], [1.761, 6.618, 24.267], [7.012, 6.619, 24.275], [9.002, 7.032, 16.202], [0.201, 4.729, 19.212], [4.427, 8.371, 23.17], [2.741, 10.181, 20.51], [3.055, 8.371, 24.64], [7.894, 10.042, 20.624], [5.474, 1.363, 19.374], [9.356, 8.385, 21.034], [7.008, 3.118, 24.272], [6.231, 6.786, 14.873], [8.117, 3.026, 20.566], [8.174, 6.578, 20.517], [0.612, 1.37, 24.7], [1.702, 8.182, 20.456], [3.055, 4.868, 24.638], [9.675, 1.369, 23.172], [8.06, 5.208, 16.086], [5.864, 8.373, 24.7], [5.537, 3.118, 22.882], [1.646, 5.03, 20.617], [1.711, 1.436, 20.843], [3.796, 0.198, 18.861], [2.94, 3.226, 20.518], [3.014, 6.621, 22.684], [1.524, 3.1, 19.002], [5.54, 6.621, 22.885], [4.422, 1.368, 23.172], [0.614, 4.872, 24.697], [9.348, 4.843, 21.015], [8.263, 10.12, 22.689], [7.01, 10.119, 24.272], [9.673, 4.87, 23.172], [8.305, 8.369, 24.645], [0.255, 1.444, 19.359], [0.614, 8.366, 24.698], [2.989, 6.554, 20.63], [0.057, 8.6, 19.301], [6.913, 1.345, 20.868], [6.824, 8.174, 20.912], [4.205, 1.45, 20.998], [7.071, 7.249, 18.702], [8.262, 6.619, 22.689], [0.29, 6.619, 22.878], [5.863, 4.869, 24.697], [9.451, 1.381, 21.021], [10.411, 1.446, 17.214], [4.426, 4.869, 23.168], [5.861, 1.369, 24.698], [3.008, 3.115, 22.685], [3.054, 1.371, 24.648], [4.077, 4.858, 21.168], [8.259, 3.123, 22.688], [6.95, 2.736, 18.808], [5.541, 10.12, 22.879], [0.476, 6.566, 16.754], [9.727, 6.645, 19.194], [4.094, 3.438, 15.106], [8.247, 0.348, 15.534], [5.107, 5.099, 14.819], [0.445, 8.314, 17.277], [2.94, 1.759, 11.92], [5.601, 8.018, 19.32], [9.209, 10.131, 19.106], [8.633, 8.932, 15.808], [10.332, 1.94, 14.43], [6.447, 4.906, 17.367], [4.346, 10.302, 16.955], [8.268, 3.152, 16.042], [4.743, 7.707, 12.455], [1.296, 6.44, 15.292], [10.348, 0.42, 12.235], [4.449, 10.45, 13.076], [5.312, 1.27, 17.185], [4.496, 1.748, 14.161], [1.566, 5.95, 18.071], [9.362, 1.757, 15.829], [4.619, 8.58, 17.863], [6.907, 4.861, 20.048]]}, "structure_after_r2SCAN": {"cell_angstrom": [10.5, 10.5, 30.0], "elements": "O O O Si O O Si Si O O O O O O Si O O Si Si O O O Si O O Si Si Si Si O O O Si Si O O O O O O O O O Si O Si O O O O O O Si Si Si O Si O Si O Si O O Si O Si Si O O O O O O O Hf O O O Hf O O O Hf O O O O Hf Hf Hf O Hf Hf Hf O Hf Hf O Hf O Hf Hf O O O Hf Hf O O O O O Hf O O O Hf O O O Hf Hf O Hf O Hf Hf O O O O O O O O O Hf O O O O O O O Mo O O O Hg O O Mo O Hg O O Mo O O O Hg O O Hg O Mo O O", "tags": "001010111011001110000110000011110101011110001100110011000111111100001100212122211211121222112121112111212212211112122212222121111112221122221212111111111111111111111111", "positions_angstrom": [[1.993, 1.491, 8.894], [4.124, 2.274, 7.498], [2.236, 9.433, 12.228], [9.264, 4.665, 5.973], [0.154, 1.914, 10.949], [5.684, 2.677, 5.466], [4.881, 9.576, 9.44], [3.359, 3.223, 11.33], [11.179, 5.129, 16.994], [8.797, 4.752, 7.528], [8.437, 8.781, 10.347], [0.868, 5.739, 9.779], [2.145, 7.383, 7.958], [10.11, 0.345, 8.65], [6.116, 4.478, 11.083], [10.215, 8.797, 12.467], [3.524, 3.444, 9.747], [0.971, 0.713, 7.887], [4.201, 2.12, 5.892], [4.209, 0.537, 5.53], [8.827, 8.846, 5.983], [6.2, -0.344, 10.126], [9.605, 1.635, 9.758], [0.707, 1.694, 6.604], [6.186, 9.282, 5.962], [2.077, 8.446, 6.725], [9.853, 7.606, 6.293], [4.667, 9.713, 6.35], [7.718, 10.043, 9.609], [2.999, 7.223, 10.901], [7.354, 4.458, 12.124], [6.752, 4.286, 9.576], [0.854, 7.152, 8.922], [8.719, 5.277, 12.546], [7.365, 2.613, 7.597], [4.957, 3.468, 11.727], [4.688, 10.034, 7.939], [3.728, 10.206, 10.372], [1.081, 6.701, 12.263], [0.866, 8.312, 10.095], [6.351, 10.112, 15.293], [10.065, 7.369, 7.919], [2.804, 2.816, 5.319], [7.881, 3.848, 8.515], [8.842, 5.199, 14.164], [7.429, 4.447, 18.715], [1.689, 9.894, 7.33], [1.978, 3.761, 7.596], [10.053, 4.656, 11.849], [5.32, 5.856, 11.007], [3.549, 8.567, 6.05], [7.71, 10.076, 7.986], [3.386, 0.091, 11.895], [0.968, 5.317, 11.382], [2.926, 2.761, 8.465], [8.186, 3.61, 5.3], [1.425, 3.113, 6.21], [4.984, 7.955, 9.428], [8.73, 8.374, 11.905], [5.976, 3.721, 19.054], [4.598, 7.274, 10.858], [8.517, 6.781, 11.993], [8.282, 0.895, 10.291], [1.685, 8.024, 11.492], [9.304, 6.249, 5.557], [7.235, 2.443, 5.975], [7.643, 9.903, 6.376], [7.726, 0.898, 5.684], [9.145, 3.099, 9.277], [2.21, 4.294, 11.76], [0.268, 4.088, 5.64], [0.856, 7.983, 5.741], [9.715, 5.194, 24.562], [2.672, 10.484, 18.985], [3.171, 3.442, 24.186], [10.872, 3.376, 19.015], [9.713, 1.695, 24.558], [1.699, 10.443, 22.801], [11.086, 8.692, 23.088], [5.938, 6.895, 19.158], [4.077, 0.534, 16.377], [1.697, 3.444, 22.799], [5.934, 8.913, 13.659], [7.719, 9.143, 12.913], [7.742, 10.274, 19.221], [4.422, 10.45, 22.603], [5.638, 8.786, 20.822], [3.171, 10.443, 24.189], [3.172, 6.941, 24.182], [8.422, 6.942, 24.19], [10.12, 6.981, 15.897], [1.6, 4.999, 19.036], [5.838, 8.694, 23.085], [4.123, 10.445, 20.43], [4.466, 8.694, 24.555], [9.316, 10.355, 20.553], [6.875, 1.638, 19.341], [10.783, 8.681, 20.924], [8.418, 3.442, 24.187], [5.953, 7.246, 14.591], [9.535, 3.334, 20.482], [9.588, 6.886, 20.42], [2.023, 1.693, 24.615], [3.113, 8.448, 20.284], [4.466, 5.192, 24.553], [11.085, 1.693, 23.087], [9.298, 5.1, 16.036], [7.274, 8.696, 24.615], [6.947, 3.441, 22.797], [3.079, 5.38, 20.4], [3.11, 1.726, 20.744], [5.235, 0.414, 18.858], [4.325, 3.543, 20.43], [4.424, 6.944, 22.599], [2.913, 3.375, 18.897], [6.95, 6.944, 22.8], [5.833, 1.692, 23.087], [2.025, 5.195, 24.612], [10.744, 5.141, 20.911], [9.673, 10.443, 22.604], [8.421, 10.443, 24.187], [11.083, 5.193, 23.088], [9.716, 8.693, 24.56], [1.662, 1.722, 19.272], [2.025, 8.69, 24.613], [4.436, 6.88, 20.55], [1.435, 8.889, 19.153], [8.326, 1.662, 20.813], [8.233, 8.478, 20.81], [5.603, 1.781, 20.937], [8.487, 7.534, 18.604], [9.672, 6.943, 22.604], [1.7, 6.942, 22.793], [7.273, 5.192, 24.612], [10.86, 1.697, 20.943], [11.753, 1.556, 17.102], [5.836, 5.192, 23.083], [7.272, 1.692, 24.613], [4.419, 3.438, 22.6], [4.464, 1.694, 24.563], [5.491, 5.178, 21.075], [9.669, 3.446, 22.603], [8.316, 3.053, 18.759], [6.952, 10.444, 22.794], [1.633, 6.804, 16.567], [11.114, 6.918, 19.077], [4.608, 3.576, 15.312], [9.361, 0.314, 15.799], [5.286, 5.397, 14.821], [1.504, 8.55, 17.092], [2.978, 1.705, 11.838], [7.029, 8.352, 19.197], [10.616, 10.443, 19.04], [9.566, 8.857, 15.671], [11.478, 1.479, 14.302], [7.713, 5.123, 17.272], [5.671, 10.688, 16.867], [9.703, 3.139, 15.801], [5.04, 8.246, 12.062], [2.403, 6.762, 15.068], [10.504, 0.282, 12.104], [4.505, 10.597, 13.116], [6.657, 1.622, 17.171], [4.61, 1.955, 14.139], [2.847, 6.202, 17.759], [10.617, 1.597, 15.768], [6.246, 8.961, 17.653], [8.282, 5.188, 19.954]]}, "run_times": ["melt and quench of 2 cells with the learned potential PET-MAD, 64 runs (168 atoms): 3,523 to 6,731 s each on 4 vCPUs (AMD EPYC, Intel Xeon).", "r²SCAN relaxation, 121 runs (168 atoms): 166 to 1,417 s each on 16 vCPUs (AMD EPYC, Intel Xeon).", "HSE06 single point, 3 runs (168 atoms): 482 to 1,076 s each on 16 vCPUs (AMD EPYC, Intel Xeon)."]}